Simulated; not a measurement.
{"formula": "Zn4Se3S", "space_group": "R3m", "property": "Seebeck coefficient against doping and temperature", "of": {"carriers": "electrons"}, "method": {"name": "Boltzmann equation at a constant relaxation time, on HSE06's bands with spin–orbit coupling, as our own script fitted them to its levels and r²SCAN's", "program": "The DFT code and BoltzTraP2 26.3.1", "known_error": "In our only tests with gaps over 1 eV in r²SCAN, on three oxides and TiCoSb, whose gaps reach 2.2 eV, it fell short of all 14 measured coefficients, typically by a third. Our checks add no k-points between the lines that a note describes, so a value can occasionally be off by several times what they show, above all where many bands cross near an edge, as in a supercell."}, "notes": ["Each mass is that of one parabolic band with as many electrons and the same conductivity or Seebeck coefficient.", "The values without an axis are for grains of all orientations side by side.", "While one sign of carrier conducts, the coefficient depends on how the relaxation time changes with energy, and not on its length. The second set of values has scattering in proportion to the density of states, which in doped crystals missed measurements by more, nearly always falling short, and sometimes had the wrong sign.", "The highest power factor is sought among the dopings of 10¹⁷ to 10²¹ per cm³ that give the coefficient the carriers' own sign, and leave the Fermi level within 0.5 eV of the gap.", "Doping only moves the Fermi level in the static crystal's bands, which is crude at 10²¹ per cm³. Phonon drag and polarons are left out, and whether the crystal can be so doped or so heated isn't calculated.", "The remaining notes are on the crystal's structure and ground state.", "The gap in r²SCAN is typically 20 to 30% too narrow, by our tests."], "caution": "Some of these results are doubtful; see the notes after them.", "structure": {"cell": {"a": 3.957, "c": 38.791}, "sites": [["Zn", "3a", 0, 0, 0], ["Zn", "3a", 0, 0, 0.2482], ["Zn", "3a", 0, 0, 0.4966], ["Zn", "3a", 0, 0, 0.7448], ["Se", "3a", 0, 0, 0.3114], ["Se", "3a", 0, 0, 0.5598], ["Se", "3a", 0, 0, 0.8081], ["S", "3a", 0, 0, 0.0602]], "relaxed_in": "r²SCAN", "starting_structure": "a calculated one from the Alexandria database"}, "values": {"net_doping_per_cm3": [1e+18, 1e+19, 1e+20, 1e+21], "seebeck_coefficient_microvolt_per_K": {"300 K": [-256, -95, -25, null], "600 K": [-346, -164, -49, null], "900 K": [-401, -212, -73, null]}, "seebeck_coefficient_with_scattering_by_density_of_states_microvolt_per_K": {"300 K": [-211, -62, -8, null], "600 K": [-294, -117, -17, null], "900 K": [-345, -158, -28, null]}, "seebeck_coefficient_by_axis_microvolt_per_K": {"a": {"300 K": [-256, -96, -25, null], "600 K": [-346, -164, -50, null], "900 K": [-402, -212, -75, null]}, "c": {"300 K": [-256, -95, -24, null], "600 K": [-346, -163, -48, null], "900 K": [-400, -211, -69, null]}}, "conductivity_over_relaxation_time_1e18_per_ohm_m_s": {"300 K": [0.17, 1.6, 13, null], "600 K": [0.16, 1.6, 12, null], "900 K": [0.15, 1.5, 12, null]}, "conductivity_over_relaxation_time_by_axis_1e18_per_ohm_m_s": {"a": {"300 K": [0.17, 1.6, 13, null], "600 K": [0.16, 1.6, 12, null], "900 K": [0.15, 1.5, 12, null]}, "c": {"300 K": [0.18, 1.7, 12, null], "600 K": [0.17, 1.6, 12, null], "900 K": [0.15, 1.5, 12, null]}}, "fermi_level_above_the_conduction_band_bottom_eV": {"300 K": [0.0, 0.1, 0.42, null], "600 K": [-0.08, 0.08, 0.41, null], "900 K": [-0.17, 0.04, 0.4, null]}, "conductivity_mass_in_electron_masses": {"300 K": [0.16, 0.17, 0.22, null], "600 K": [0.17, 0.18, 0.23, null], "900 K": [0.18, 0.19, 0.23, null]}, "seebeck_mass_in_electron_masses": {"300 K": [0.15, 0.16, 0.18, null], "600 K": [0.16, 0.16, 0.18, null], "900 K": [0.16, 0.16, 0.18, null]}, "highest_power_factor_over_relaxation_time_1e10_W_per_m_K2_s": {"300 K": 1.6, "600 K": 4.3, "900 K": 7.7}, "doping_at_that_power_factor_per_cm3": {"300 K": 5e+18, "600 K": 2e+19, "900 K": 3e+19}, "seebeck_coefficient_at_that_power_factor_microvolt_per_K": {"300 K": -134, "600 K": -135, "900 K": -139}, "gap_of_these_bands_eV": 2.35}, "ground_state": {"method": "r²SCAN", "program": "dft", "energy_above_hull_meV_per_atom": 9, "magnetic_order": "none"}, "notes_on_the_results": {"notes": ["The bands are r²SCAN's, corrected by a fit to HSE06's own levels at 37 k-points. Near the edges the fit misses a point that is left out of it by about 4 meV, on average.", "The bands have a gap of 2.35 eV, against a gap of 1.79 eV in r²SCAN with spin–orbit coupling.", "The sums count the calculated bands' states within 1.2 eV of the band edges, with BoltzTraP2's limit on the Fermi function's argument (fd._FD_XMAX) set to 60. For the second set, our script finds the mean squared velocity at each energy in bins of 0.005 meV, on up to eight randomly shifted k-meshes.", "BoltzTraP2 interpolated the bands from 571 k-points that symmetry leaves distinct, and misses further points near the edges by about 1 meV. The crystal's lattice planes lie up to 12.9 Å apart, so each k-point near a band edge was put on a line of 16 across the zone, at right angles to those planes. As a check, the sums were repeated with lines of half as many, and with a Fourier series that is smoother from one line to the next, each time with other random shifts. That changes the given tables of Seebeck coefficients and conductivities by 1% or less, with a coefficient's size taken as at least 86 μV/K and at most 500.", "A null Seebeck coefficient at one doping is where the Fermi level would lie over 0.5 eV beyond the gap, which wasn't calculated."]}, "run_times": {"this_property": ["r²SCAN+SOC single point with band energies, 8 runs (8 atoms, 64 k-points): from 10 s (bands at 18 k-points) to 54 s (bands at 121 k-points) on 16 vCPUs, summing to 4.2 min.", "r²SCAN+SOC single point with band energies (8 atoms, 64 k-points, bands at 5 k-points): 23 s on 4 vCPUs (AMD EPYC).", "Gaussian-process model of a hybrid's correction to the bands, 3 runs: 2 s each on 4 vCPUs (AMD EPYC), summing to 6 s.", "HSE06+SOC single point with band energies, 2 runs (8 atoms, 25 k-points, light settings): 1.8 min (bands at 14 k-points) and 2.7 min (bands at 18 k-points) on 16 vCPUs (AMD EPYC).", "BoltzTraP2, band interpolation and Boltzmann transport, 3 runs (8 atoms, 18 bands): from 48 s to 73 s (both of those: 571 irreducible k-points) on 4 vCPUs (AMD EPYC), summing to 3.0 min.", "Together these used 2.5 vCPU-hours."]}}